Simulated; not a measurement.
{"formula": "TaPd2Pt8", "space_group": "C2/m", "property": "electric field gradients and quadrupole couplings", "method": {"name": "r²SCAN", "program": "our DFT code", "known_error": "These runs use's own PAW data, which differ from the ground state's."}, "notes": ["The gradients are for atoms at rest. Vzz is the tensor's principal value of largest size. A coupling is the size of eQVzz/h, for the isotope's tabulated quadrupole moment Q (Stone, IAEA, INDC(NDS)-0833, 2021). A site's number counts its element's sites in the structure's order.", "Spin–orbit coupling is left out, which can move the gradients at and beside Ta and Pt. In our tests it moved some heavy elements' by next to nothing, and Bi's in Bi₂Se₃ by over half."], "caution": "Some of these results are doubtful; see the notes after them.", "values": {"sites": {"Ta": {"Vzz_1e21_V_per_m2": -4.79, "asymmetry": 0.22, "isotope": "181Ta", "quadrupole_coupling_size_MHz": 367, "highest_NQR_line_MHz": 78.3}, "Pd": {"Vzz_1e21_V_per_m2": 1.2, "asymmetry": 0.31, "isotope": "105Pd", "quadrupole_coupling_size_MHz": 19.1, "highest_NQR_line_MHz": 5.62}, "Pt1": {"Vzz_1e21_V_per_m2": 5.26, "asymmetry": 0.01, "Vzz_axis": "along its bonds to Pt and Ta"}, "Pt2": {"Vzz_1e21_V_per_m2": 1.91, "asymmetry": 0.29, "Vzz_axis": "along its bonds to Pt and Ta"}, "Pt3": {"Vzz_1e21_V_per_m2": -6.12, "asymmetry": 0.02, "Vzz_axis": "at 45° to its shortest bond (to Pt)"}, "Pt4": {"Vzz_1e21_V_per_m2": -4.55, "asymmetry": 0.47, "Vzz_axis": "at 39° to its shortest bond (to Pt)"}}}, "structure": {"cell": {"a": 14.236, "b": 3.925, "c": 6.274, "beta": 105.41}, "sites": [["Ta", "2a", 0, 0, 0], ["Pd", "4i", 0.2762, 0, 0.3691], ["Pt", "4i", 0.0896, 0, 0.4396], ["Pt", "4i", 0.1805, 0, 0.9123], ["Pt", "4i", 0.3672, 0, 0.8257], ["Pt", "4i", 0.4545, 0, 0.2711]], "relaxed_in": "r²SCAN", "starting_structure": "a calculated one from the Alexandria database"}, "ground_state": {"method": "r²SCAN", "program": "our DFT code", "energy_above_hull_meV_per_atom": 10, "magnetic_order": "none"}, "notes_on_the_results": {"notes": ["At Pt2, a coarser mesh of k-points changes the gradient by 8%.", "By Löwdin's projections in our DFT code, Pt1's d orbitals hold 8.98 electrons, and dxy + dx²−y² − (dxz + dyz)/2 − dz² is +0.04, with z along the axis of Vzz; Pt3's d orbitals hold 8.94 electrons, and dxy + dx²−y² − (dxz + dyz)/2 − dz² is +0.01, with z along the axis of Vzz; Pt4's d orbitals hold 8.94 electrons, and dxy + dx²−y² − (dxz + dyz)/2 − dz² is 0.00, with z along the axis of Vzz. These counts move charge from anions to cations, so they compare only between sites with like neighbours, and to about 0.03 electron. A positive imbalance makes Vzz more positive, but uneven p orbitals, which aren't counted, often outweigh it.", "The gradient at Pd, Pt1, Pt2, Pt3 and Pt4 is what is left of large parts that cancel. In our repeats of gradients over 0.3 × 10²¹ V/m² that passed our other checks, our DFT code's and VASP's sizes differed by over a quarter at 3 of 36 sites of Pd.", "At Ta and Pd, a coarser mesh of k-points may change the gradient by up to a quarter, or by 0.04 × 10²¹ V/m² where it is small.", "We haven't compared a gradient at Pt1, Pt2, Pt3 and Pt4 with measurement, so the known error doesn't cover it."]}, "run_times": {"this_property": ["Our DFT code, r²SCAN single point with electric field gradients (11 atoms, 1,250 k-points): 1.9 min on 16 vCPUs (Intel Xeon).", "Our DFT code, r²SCAN single point with electric field gradients on a coarser k-mesh as a check (11 atoms, 600 k-points): 2.2 min on 4 vCPUs (Intel Xeon).", "Our DFT code, r²SCAN single point (11 atoms, 600 k-points): 27 s on 16 vCPUs (AMD EPYC).", "Together these used 47 vCPU-minutes."]}}